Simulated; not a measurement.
{"formula": "Tl4PbSe3", "space_group": "P4/ncc", "property": "Bader charges", "method": {"name": "r²SCAN+rVV10, with Bader's analysis of the density", "program": "our DFT code", "known_error": "In our tests on over 100 crystals, our DFT code's and VASP's mean charges of an element differed by 0.01 e in the median, and by about 0.3 e at most, in perchlorates, where our DFT code's match a calculation with all the electrons."}, "notes": ["A Bader charge is not an oxidation state: in a salt it's usually smaller, and in an alloy it also counts how the atoms share the space.", "Our own script averages the atoms' charges, and gives any maximum of the density on a bond between two like atoms of a non-metal or metalloid to those atoms.", "The values leave out spin–orbit coupling.", "The remaining notes are on the crystal's structure and ground state.", "Without spin–orbit coupling, the gap in r²SCAN+rVV10 of a compound of Pb, Bi or Po can be far wider than the real one, as it is in PbTe and Bi₂Te₃.", "With spin–orbit coupling a gap in r²SCAN+rVV10 is usually too narrow, so it needn't be nearer the real one than the gap without."], "structure": {"origin_choice": 2, "cell": {"a": 8.489, "c": 12.782}, "sites": [["Tl", "16g", 0.0802, 0.6292, 0.0943], ["Pb", "4c", 0.25, 0.25, 0.2154], ["Se", "4c", 0.25, 0.25, 0.4933], ["Se", "8f", 0.0814, 0.9186, 0.25]], "relaxed_in": "r²SCAN+rVV10", "starting_structure": "a calculated one from the Materials Project"}, "values": {"mean_charges_e": {"Tl": 0.45, "Pb": 0.88, "Se": -0.9}, "mean_basin_volumes_Å3": {"Tl": 27.8, "Pb": 25.9, "Se": 31.0}}, "ground_state": {"method": "r²SCAN+rVV10", "program": "our DFT code", "energy_above_hull_meV_per_atom": 0, "magnetic_order": "none"}, "run_times": {"this_property": ["Our DFT code, r²SCAN+rVV10 single point with Bader charges (32 atoms, 36 k-points): 45 s on 16 vCPUs (Intel Xeon)."]}}